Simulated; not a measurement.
{"material": "amorphous Hf₇₀Al₃₀ oxide", "nominal_atomic_percent": {"Al": 10.53, "Hf": 24.56, "O": 64.91}, "how_its_cells_were_made": "The learned potential PET-MAD-S 1.6 cooled 6 melts of about 98 atoms (starting temperature 4000 to 4400 K) at 87 to 98 K/ps, with its pressure corrected to DFT's, to 45% of their starting temperature, and then to 300 K in a few ps. VASP, in r²SCAN+rVV10 without spin, then relaxed each glass's atoms and volume at 0 K. Springs kept the hot anions from pairing. So fast a quench leaves more disorder than a real glass has, and the composition may really crystallise or unmix.", "cell": "Number 5 of 6. One cell's values scatter about the glass's.", "atoms_in_the_cell": {"Al": 12, "Hf": 24, "O": 66}, "structure": {"method": "A learned potential's quench, last relaxed in r²SCAN+rVV10 by our DFT code.", "cubic_cell_side_angstrom": 10.73, "positions_angstrom": {"Al": [[4.08, 2.87, 7.7], [1.87, 4.74, 8.32], [0.33, 4.05, 3.22], [6.79, 3.75, 6.97], [10.64, 7.73, 5.72], [9.3, 0.2, 8.85], [2.54, 5.83, 5.92], [2.35, 9.58, 2.86], [1.48, 1.55, 8.86], [3.5, 4.96, 3.25], [2.13, 2.89, 5.2], [10.36, 5.17, 6.12]], "Hf": [[9.32, 3.7, 8.69], [8.34, 9.31, 3.91], [10.71, 0.35, 5.33], [1.64, 9.45, 8.3], [9.22, 5.66, 0.74], [1.97, 6.81, 0.64], [10.33, 7.13, 8.89], [3.25, 10.62, 5.63], [4.02, 4.51, 0.05], [7.19, 8.54, 9.65], [0.79, 3.47, 0.37], [7.3, 7.22, 6.66], [6.92, 7.43, 1.99], [6.68, 2.27, 10.09], [5.52, 2.56, 4.6], [5.83, 10.73, 1.8], [7.34, 0.29, 6.51], [4.74, 10.73, 8.6], [5.01, 7.68, 4.32], [8.46, 1.79, 2.83], [2.82, 0.84, 0.68], [4.4, 7.4, 8.33], [10.17, 9.32, 1.16], [8.06, 5.17, 4.28]], "O": [[0.56, 2.2, 5.32], [10.0, 4.72, 4.39], [0.36, 0.19, 8.76], [5.14, 6.8, 2.51], [0.97, 6.38, 5.4], [2.93, 2.89, 0.82], [5.17, 0.14, 6.52], [2.85, 1.58, 7.64], [5.34, 1.96, 8.58], [6.71, 9.21, 0.8], [7.66, 6.98, 0.16], [9.23, 6.63, 5.89], [3.84, 6.51, 10.17], [7.01, 5.24, 6.06], [5.15, 8.95, 9.45], [6.35, 6.94, 8.48], [0.73, 3.17, 8.8], [3.5, 9.24, 7.52], [3.78, 10.47, 2.1], [5.26, 7.51, 6.32], [1.55, 7.96, 9.62], [2.88, 6.27, 7.58], [0.31, 5.54, 7.78], [9.24, 3.94, 6.76], [0.33, 8.25, 7.33], [1.46, 10.39, 6.5], [8.69, 1.78, 9.33], [1.25, 10.24, 1.43], [9.15, 5.6, 9.41], [9.21, 9.64, 10.14], [8.59, 7.96, 8.2], [7.16, 7.09, 4.27], [3.6, 9.11, 4.35], [4.83, 3.89, 3.41], [5.03, 3.61, 6.46], [7.51, 3.31, 3.82], [10.28, 2.62, 2.5], [7.05, 10.47, 8.52], [8.66, 0.57, 4.6], [3.54, 1.82, 4.96], [7.5, 9.13, 5.8], [7.26, 3.74, 8.64], [8.97, 8.09, 2.39], [1.65, 10.69, 4.08], [10.48, 7.27, 0.34], [1.98, 7.97, 2.21], [9.3, 0.24, 7.05], [10.2, 9.06, 4.72], [7.96, 5.55, 2.29], [7.05, 2.22, 6.12], [2.21, 4.13, 6.47], [7.3, 1.49, 1.2], [3.62, 6.13, 4.59], [5.03, 0.83, 0.04], [6.19, 1.01, 3.52], [3.44, 3.97, 8.9], [1.06, 1.57, 10.65], [5.82, 3.82, 0.19], [9.53, 3.72, 0.16], [6.33, 9.15, 3.22], [3.07, 5.39, 1.63], [0.35, 5.09, 1.76], [2.83, 0.02, 9.58], [9.09, 10.57, 2.31], [2.02, 3.97, 3.77], [1.51, 5.13, 10.13]]}}, "density": {"method": "The volume that VASP's r²SCAN+rVV10 gave after the learned potential's quench.", "known_error": "It was 4% from the measured density (root mean square) in 45 oxide glasses and dense films.", "g_per_cm3": 7.61}, "thermal_conductivity": {"method": "Calculated by the harmonic theory of Allen and Feldman, in r²SCAN+rVV10 without spin, by our plane-wave PAW DFT code. That relaxed the cell's atoms again at its volume, to 0.003 eV/Å, and found its force constants by perturbation theory, at 500 eV and Γ. They were interpolated to 4×4×4 wavevectors, with the long-ranged forces of the Born charges. A mode's diffusivity sums its couplings to the others by the heat flux, and we gave that sum's delta function a Gaussian's standard deviation of 1.2 meV, which is four spacings of the lower half of the modes. The modes have Bose–Einstein statistics, and the structure is frozen at every temperature. Anharmonicity, the long free paths of sound waves, any electrons' heat and a film's interfaces are left out.", "known_error": "It usually reads low, and it failed its check on films. For about 55 bulk oxide glasses at room temperature, it gave a median 0.8 of the measured value, and 0.65 to 1.1 for eight in ten. About a quarter of those were measured as diffusivities, which we multiplied by our own heat capacities. For 19 oxide and nitride films the median was 0.8 too, but that range was 0.5 to 1.6, and it predicted the changes between one laboratory's films no better than assuming none. In–Zn and In–Ga–Zn oxides read 0.45 to 0.75, and no oxide of Hf or Zr could be checked. Other temperatures are nearly unchecked, and the cold values can be much lower still, as Si₃N₄'s was at 100 K.", "cautions": ["Some of these results are doubtful; see the notes after them."], "at_300_k_w_per_m_k": 0.826, "along_x_y_and_z_at_300_k_w_per_m_k": [0.863, 0.817, 0.799], "by_temperature_w_per_m_k": {"100 K": 0.394, "150 K": 0.548, "200 K": 0.668, "250 K": 0.759, "300 K": 0.826, "400 K": 0.913, "500 K": 0.963, "600 K": 0.993}, "notes_on_the_results": {"cautions": ["In this cell, some interpolated modes away from Γ are imaginary, and are left out."]}}, "dielectric_response": {"method": "Perturbation theory in r²SCAN+rVV10 by our DFT code, on a shifted 2×2×2 mesh, with the ions' part from the harmonic modes at Γ. One soft mode can dominate that part in a cell.", "known_error": "These weren't themselves checked against measurements. In 356 oxide cells both constants were a median 2% above those of a method in VASP, whose static constant erred by about 25% against measured oxides. That one was 1.6 to 1.8 times too high for five of nine films with much La or Zr, and only 0.4 to 0.6 of the four highest measured constants, those of Nb₂O₅, SrTa₂O₆, LaLuO₃ and a bismuth borate.", "electronic_dielectric_constant": 3.84, "static_dielectric_constant": 19.5, "mean_born_charges_e": {"Al": 3.01, "Hf": 4.75, "O": -2.28}}, "run_times": ["r²SCAN+rVV10 relaxation, perturbation theory with a field and Allen–Feldman sums in our DFT code (102 atoms): 818 s on 16 vCPUs (AMD EPYC)."]}